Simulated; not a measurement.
{"step": "CH3CH(CH3)NC(CH3)(O)NCH(CH3)CH3* + O* → CH3CH(CH3)NC(CH3)(O)NC(CH3)CH3* + OH*", "face": "Co(0001)", "about": "Part of a network of reactions for the thermal atomic layer deposition of Co on itself. The slab was cut from the crystal at rev-vdW-DF2's lattice (a = 2.478, c = 4.003 Å), and is 6.0 Å thick, with its lowest 50% of atoms held. It's a magnet in rev-vdW-DF2, with up to 1.7 μB on an atom, and the learned potentials that proposed its structures take no spin. In rev-vdW-DF2's tests of this slab with Cl, CO and an adatom, a finer k-mesh than the energies' moved an energy of adsorption by up to 0.02 eV (1.2%), a wider cell (where the site was the same) by 0.01 eV (0.7%), and more held layers by 0.02 eV (0.9%), where the percentages are of those energies' mean size. r²SCAN+rVV10 makes the clean slab a stronger magnet than rev-vdW-DF2 does (1.80 μB an atom against 1.67), and can stand apart on it: counted from CH₄ and H₂, it puts a C atom 0.67 eV higher, against at most 0.13 on the pure metals without spin.", "method": "Plane-wave PAW DFT in our DFT code. rev-vdW-DF2 made the structures and vibrations, from starts that learned potentials proposed, and r²SCAN+rVV10, optB88-vdW and RPBE are single points on those structures. optB88-vdW is close kin to rev-vdW-DF2, so their agreement shows little, and RPBE has no dispersion, so it binds large fragments too weakly. A star marks what is adsorbed. Each fragment is alone in its cell on a clean face, where a film that grows is crowded and rough. Energies are electronic, with no zero-point energy unless they say so. The slab is Co100, with its lowest 50 atoms held, in a cell of 1.33 nm² by 22.5 Å, with a dipole correction. Its k-mesh is 2×2 shifted for structures and 2×2 shifted for energies, which are extrapolated from a Gaussian smearing of 0.2 eV. Each energy had a search for lower electronic states. rev-vdW-DF2's also tested for a magnet, and the other methods have spin only where it found one. Wavenumbers are with the slab held still, so by the reduced mass the stretch of a bond to one of its atoms is too low, by up to about half where that atom is much the lighter. Reactants and products are each at their lowest found, and apart, from runs that aren't among those timed here. Atoms count as bonded within 1.22 times the sum of their covalent radii plus 0.1 Å, and hollows of different stacking aren't told apart.", "search": "The learned potential PET-MAD began 18 scans and 40 guesses with the bonds half made, and refined the lowest, which it also tried at 24 other places. Another learned potential climbed from 32 copies of the lowest tops. DFT tried 4 of the lowest paths, and a lower one may exist. Moves between sites and conformers are taken to be faster than the step. One calculator jumped between all these structures, which is the likely cause of any warning on its trajectory's energy.", "known_errors": ["Against 15 barriers of small molecules on Ru, Rh, Ir and NiAl, derived from measurements (three are those of functionals that match molecular beams, one of them RPBE), the mean absolute error was 0.41 eV (46% of the mean size) in rev-vdW-DF2, 0.50 (55%) in r²SCAN+rVV10, 0.35 (39%) in optB88-vdW and 0.16 (18%) in RPBE. On average rev-vdW-DF2 put the 7 from the gas 0.56 eV (77%) too low, the 5 splittings on the surface 0.29 eV (31%) too low and the 3 recombinations 0.28 eV (22%) too high. In rev-vdW-DF2, 29 differences between them of over 0.2 eV (0.87 on average) were 58% off, and 86% had the right sign. So rev-vdW-DF2 missed our pass mark (0.2 eV and 25%, with differences under 50% off and 85% right in sign). RPBE met it. Trends between faces are barely tested. No measured case had a halogen, a precursor or a large ligand, or was on Mo or a silicide.", "A random 162 steps were searched again on PET-MAD alone, about three times as hard and from another seed. In rev-vdW-DF2 its top was over 0.1 eV lower (about 14% of a typical barrier) in 24, and that much higher in 11. Only 10 of the lower ones were converged saddles that lead to the products, and those were at most 0.5 eV lower.", "As a test of the program alone, VASP made r²SCAN+rVV10 single points on the same structures for 1099 steps of smaller fragments without spin. Its barriers differed from our DFT code's by a mean 0.004 eV (0.6% of their mean size), and by at most 0.03."], "outcome": "The top is a saddle that was converged on DFT's forces, with a negative curvature along its mode. DFT relaxations from its two sides gave the structures before and after it. Those could stop at 0.05 eV/Å, so either may be a shelf and no true minimum.", "top_above_the_reactants_eV": {"rev-vdW-DF2": 1.35, "r²SCAN+rVV10": 1.43, "optB88-vdW": 1.42, "RPBE": 1.68, "range": "0.33 eV, 22% of their mean size (0.08 eV without RPBE)"}, "reaction_energy_eV": {"rev-vdW-DF2": 0.05, "r²SCAN+rVV10": 0.07, "optB88-vdW": -0.01, "RPBE": -0.27, "range": "0.34 eV, of values near zero (0.08 eV without RPBE)", "signs": "differ, but only by RPBE's"}, "rates": {"about": "By transition-state theory, at kT/h over the highest in free energy of the top and the two sides, with no tunnelling, diffusion or count of equivalent paths. Where two fragments meet, a constant is per site, and is to be multiplied by both coverages. The adsorbate's atoms vibrate harmonically on a rigid slab, with imaginary modes and those under 50 cm⁻¹ raised to that, which understates the entropy of what is loosely bound.", "°C": [200, 300, 400], "forward": {"rev-vdW-DF2_zero_point_change_to_the_top_eV": -0.19, "rev-vdW-DF2_prefactor_over_the_top_at_300_°C_per_s": "2.5e+12", "log10_rate_constant_per_s": {"rev-vdW-DF2": [0.0, 2.2, 3.8], "r²SCAN+rVV10": [-0.9, 1.5, 3.2], "optB88-vdW": [-0.7, 1.6, 3.3], "RPBE": [-3.5, -0.7, 1.3], "range": [3.5, 2.9, 2.5], "range_without_RPBE": [0.9, 0.7, 0.6]}}, "backward": {"rev-vdW-DF2_zero_point_change_to_the_top_eV": -0.17, "rev-vdW-DF2_prefactor_over_the_top_at_300_°C_per_s": "1.9e+11", "log10_rate_constant_per_s": {"rev-vdW-DF2": [-0.7, 1.4, 2.8], "r²SCAN+rVV10": [-1.5, 0.8, 2.3], "optB88-vdW": [-2.1, 0.3, 1.9], "RPBE": [-7.6, -4.3, -2.0], "range": [6.9, 5.7, 4.8], "range_without_RPBE": [1.4, 1.1, 0.9]}}}, "in_rev-vdW-DF2": {"apart": {"CH3CH(CH3)NC(CH3)(O)NCH(CH3)CH3*": "N to 2 Co (×2); O to 3 Co", "O*": "O to 3 Co", "CH3CH(CH3)NC(CH3)(O)NC(CH3)CH3*": "O to 2 Co; N to 2 Co", "OH*": "O to 3 Co"}, "along_the_path": {"before": {"eV_against_the_top_on_the_structures_mesh": -0.99, "parting_C19–H20_Å": 1.1, "forming_H20–O29_Å": 2.07, "bonded": "N to 2 Co (×2); O to 3 Co (×2)"}, "top": {"eV_against_the_top_on_the_structures_mesh": 0.0, "parting_C19–H20_Å": 1.51, "forming_H20–O29_Å": 1.25, "bonded": "N to 2 Co (×2); O to 3 Co (×2); C to 1 Co"}, "after": {"eV_against_the_top_on_the_structures_mesh": -1.12, "parting_C19–H20_Å": 3.94, "forming_H20–O29_Å": 0.97, "bonded": "N to 2 Co (×2); C to 1 Co (×2); O to 3 Co (×2)"}}, "at_the_top": {"bonds_to_the_slab_Å": {"N11–Co(s)": [2.12, 2.14], "O17–Co(s)": [2.0, 2.04, 2.04], "N18–Co(s)": [1.94, 2.14], "C19–Co(s)": [2.21], "O29–Co(s)": [1.91, 1.95, 2.01]}, "own_bonds_Å": {"C1–C5": 1.52, "C5–C7": 1.54, "C5–N11": 1.5, "N11–C12": 1.5, "C12–C13": 1.53, "C12–O17": 1.46, "C12–N18": 1.54, "N18–C19": 1.43, "C19–C21": 1.54, "C19–C25": 1.52, "H20–O29": 1.25}, "bader_charge_e": -2.14, "bader_charges_e": {"C1": 0.0, "C5": 0.33, "C7": 0.01, "N11": -0.98, "C12": 0.9, "C13": 0.04, "O17": -1.04, "N18": -1.0, "C19": 0.15, "C21": 0.03, "C25": 0.01, "O29": -1.03}, "work_function_eV": {"clean": 5.22, "with_it": 4.15}, "d_band_centre_of_the_bonded_atoms_when_clean_eV": -1.39, "moment_of_the_cell_μB": {"clean": 165.6, "with_it": 165.45}, "largest_move_of_a_slab_atom_Å": 0.27, "wavenumbers_cm-1": "1508i 77 87 116 130 145 158 170 190 198 221 233 257 267 275 297 302 306 317 326 337 345 360 396 441 463 475 482 492 530 594 636 674 704 747 794 841 886 899 909 921 939 978 997 1024 1046 1050 1063 1094 1114 1124 1135 1152 1211 1276 1312 1325 1337 1345 1353 1358 1388 1409 1414 1419 1424 1430 1433 1434 1443 1451 2747 2904 2913 2919 2940 2954 2977 2978 2980 2983 3000 3021 3025 3035 3051 3070", "structure_Å": "C1 0.00 0.00 2.85; H2 -0.55 0.17 3.79; H3 -0.79 -0.11 2.07; H4 0.60 0.89 2.62; C5 0.85 -1.26 2.97; H6 1.51 -1.09 3.83; C7 -0.06 -2.45 3.30; H8 -0.51 -2.33 4.30; H9 0.47 -3.41 3.27; H10 -0.88 -2.52 2.56; N11 1.72 -1.50 1.77; C12 2.99 -2.22 2.10; C13 3.23 -2.68 3.54; H14 3.31 -1.87 4.26; H15 4.18 -3.24 3.53; H16 2.44 -3.37 3.85; O17 3.02 -3.46 1.33; N18 4.24 -1.46 1.62; C19 4.75 -0.37 2.39; H20 5.62 0.59 1.62; C21 6.01 -0.75 3.19; H22 6.71 -1.33 2.57; H23 5.70 -1.38 4.04; H24 6.52 0.14 3.57; C25 3.83 0.52 3.21; H26 2.86 0.69 2.71; H27 4.31 1.50 3.34; H28 3.64 0.12 4.22; O29 6.61 1.29 1.32; Co(s) 0.61 -2.21 0.11; Co(s) 1.83 -0.11 0.15; Co(s) 1.79 -4.38 0.06; Co(s) 4.34 -4.40 0.08; Co(s) 3.09 -2.21 -0.27; Co(s) 5.57 -2.24 0.13; Co(s) 4.32 -0.10 0.25; Co(s) 6.89 -0.11 -0.02; Co(s) 5.51 2.12 0.00; Co(s) 8.00 2.07 0.11"}}, "notes": ["Whatever has over nine atoms other than H is in a wider cell than the rest. Each energy is taken against its own cell's clean slab."], "doubts": ["Some of these results are doubtful; see the notes after them."], "notes_on_the_results": {"doubts": ["The top changes the cell's moment by -0.2 μB in rev-vdW-DF2, but by +2.6 in r²SCAN+rVV10, so their magnetic states may differ."]}, "run_times": ["a search for a fragment's poses with the learned potential PET-MAD (128 atoms): 3,333 s on 16 vCPUs (Intel Xeon).", "a search for a step's saddles with the learned potential PET-MAD (129 atoms): 3,710 s on 16 vCPUs (AMD EPYC).", "rev-vdW-DF2 search for a saddle and its ends in our DFT code, with the learned potential PET-MAD choosing the steps, 2 runs (129 atoms): 2,383 to 3,983 s each on 16 vCPUs (AMD EPYC, Intel Xeon).", "rev-vdW-DF2 relaxation of a slab in our DFT code (100 atoms): 225 s on 16 vCPUs (AMD EPYC).", "rev-vdW-DF2 single point on a slab in our DFT code, with a search for lower electronic states, 3 runs (100 to 129 atoms): 259 to 396 s each on 16 vCPUs (AMD EPYC).", "r²SCAN+rVV10 single point on a slab in our DFT code, with a search for lower electronic states, 2 runs (100 to 129 atoms): 455 to 1,219 s each on 16 vCPUs (AMD EPYC).", "optB88-vdW single point on a slab in our DFT code, with a search for lower electronic states, 2 runs (100 to 129 atoms): 285 to 817 s each on 16 vCPUs (AMD EPYC, Intel Xeon).", "RPBE single point on a slab in our DFT code, with a search for lower electronic states, 2 runs (100 to 129 atoms): 281 to 391 s each on 16 vCPUs (AMD EPYC).", "searches for saddles and their ends with a learned potential, and not DFT (129 atoms): 19 s on one shared H100.", "rev-vdW-DF2 force constants of an adsorbate by finite differences in our DFT code, 5 runs (129 atoms): 1,591 to 5,410 s each on 16 vCPUs (AMD EPYC, Intel Xeon)."]}